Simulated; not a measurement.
{"formula": "KTeF5", "space_group": "Pbcm", "property": "refractive index and optical absorption", "method": {"name": "r²SCAN by independent particles, moved to HSE06's gap, without excitons, local fields, phonons or spin–orbit coupling", "program": "dft", "known_error": "In our tests on 54 crystals with direct gaps over 1.2 eV, it missed the refractive index measured below the gap by 3% on average, while Abbe numbers were about a quarter too high, and absorption near the edge was often only half the measured."}, "notes": ["If p, d or f levels of Te form a band edge, spin–orbit coupling mixes them, which can brighten a weak or forbidden transition, though not one that parity forbids.", "The onsets rest on HSE06's gap, which is too narrow in such halides, and leave out excitons, which lower a real edge and so take back part of that error. In our tests on five, that gap lay from 1.5 eV under the measured edge of absorption to 0.3 above it.", "Coordinates of k are in the reciprocal axes of the conventional cell.", "The remaining notes are on the crystal's structure and ground state.", "The gap of a halide in r²SCAN is typically 25 to 35% too narrow, by our tests."], "caution": "Some of these results are doubtful; see the notes after them.", "values": {"refractive_index_at_long_wavelengths": 1.51, "electronic_permittivity": 2.27, "refractive_index_at_589_nm": 1.52, "refractive_index_at_589_nm_by_polarisation": {"along a": 1.5, "along b": 1.5, "along c": 1.56}, "birefringence_at_long_wavelengths": 0.05, "birefringence_at_589_nm": 0.053, "abbe_number": 51, "onset_of_direct_absorption_at_1_per_μm_eV": 7.18, "onset_above_band_gap_eV": 0.3, "onset_of_direct_absorption_at_10_per_μm_eV": 7.26, "direct_absorption_at_589_nm_per_μm": 0, "efficiency_of_an_ideal_solar_cell_0.5_μm_thick_by_direct_absorption_percent": 0.0}, "structure": {"cell": {"a": 4.665, "b": 9.184, "c": 11.32}, "sites": [["K", "4c", 0.0071, 0.25, 0], ["Te", "4d", 0.3809, 0.0609, 0.25], ["F", "4d", 0.0968, 0.2089, 0.25], ["F", "8e", 0.1161, 0.512, 0.6268], ["F", "8e", 0.4717, 0.693, 0.1259]], "relaxed_in": "r²SCAN", "starting_structure": "a measured one from the Crystallography Open Database"}, "ground_state": {"method": "r²SCAN", "program": "dft", "energy_above_hull_meV_per_atom": 0, "magnetic_order": "none"}, "notes_on_the_results": {"notes": ["Every transition is moved up by 0.95 eV, which makes the least direct gap 7.01 eV, as in HSE06. The band gap in HSE06 is 6.88 eV, and without phonons nothing is absorbed between the two.", "The transition across r²SCAN's least direct gap, at the zone-boundary point k = (0.5, 0, 0), is weak: its Kane energy 2|p|²/m is 0.06 eV, as a mean over polarisations (0.00 along a, 0.19 along b and 0.00 along c). The first transition at that point whose mean Kane energy is 1 eV or more lies 0.24 eV higher.", "The polarisations' onsets lie close together: their spread, from where one reaches 1 per μm to where all do, is 0.06 eV.", "Up to 14 eV, the mean ε₂, smoothed by 0.1 eV, has 5 peaks, of which the lowest in energy and the most prominent are 3.3 at 7.6 eV, 3.8 at 8.2 eV, 2.3 at 10.9 eV and 2.2 at 12.6 eV.", "Spin–orbit coupling, which is left out, narrows the least direct gap by 0.09 eV, and may move the onsets by as much."]}, "run_times": {"this_property": ["HSE06 single point with band energies (28 atoms, 12 k-points, bands at 4 k-points): 30 s on 16 vCPUs (AMD EPYC).", "r²SCAN single point with independent-particle optics, 2 runs (28 atoms, 40 k-points): 44 s (1 k-point for the optics, 65 empty bands) and 17 min (104 empty bands, k·p interpolation between the k-points) on 4 vCPUs (AMD EPYC).", "Together these used 78 vCPU-minutes."]}}